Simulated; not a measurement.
{"formula": "Sc3FeGa3Sn2", "space_group": "P-62m", "property": "relaxed structure and formation energy", "method": {"name": "r²SCAN", "program": "dft", "known_error": "On magnetic metals in our tests, it missed measured formation enthalpies by 0.08 eV per atom and volumes by 2% on average. Its competing phases and elements may have used any of our builds. Put on one zero, their energies agreed within 0.13 meV per atom in nine of ten, but about one magnetic run in fifty ended in another state."}, "notes": ["A learned potential took the relaxation's first steps, and DFT finished it. No distortion of lower symmetry was looked for, except any that an order of spins or orbitals brings, so the crystal may be unstable against one.", "The values with spin–orbit coupling rest on a further run, with no atom moved and the spins started along c. All the others leave it out.", "The hull is built from a list of measured and predicted phases of these elements, in the same method. Most of those were relaxed by a learned potential and then loosely by DFT, which in a few left the potential's cell as it was.", "In our tests the cohesive energies of 22 transition metals missed by 0.4 eV per atom on average, and a compound carries its elements' errors in proportion.", "The states at the Fermi level are averaged over about 0.1 eV.", "Our list of phases has no other structure of this formula, so none was compared.", "r²SCAN puts the magnetic metals Cr, Fe and Co too low in energy beside many of their compounds, so one that has been made can seem unstable, most of all where that element is among its competing phases. In our tests, the formation energies of CoSb, Co₂P, Zr₂Co, HfCo₂, FeGe, FeSi and Cr₃Si lay about 0.1 to 0.2 eV per atom above measured ones, but those of Pt's alloys with Cr or Fe (CrPt₃, FePt, FePt₃ and Fe₃Pt) lay about as far below. r²SCAN puts grey tin, the reference for Sn, about 0.1 eV per atom too far below white tin, the metal (against the real difference in Mehl et al., arXiv:2010.07168). So a metal's formation energy can be about 0.1 eV too high for each Sn atom, as our fit to measured intermetallics also finds, with a wide scatter. That changes its energy above the hull only where elemental Sn is a competing phase.", "r²SCAN can give a metal moments that are too large, or that the real one lacks, and can choose the wrong order."], "values": {"formation_energy_eV_per_atom": -0.476, "energy_above_hull_meV_per_atom": 82, "cohesive_energy_eV_per_atom": 4.01, "band_gap_eV": 0.0, "states_at_fermi_level_per_eV_per_atom": 0.14, "unenhanced_sommerfeld_coefficient_mJ_per_K2_per_mol_of_atoms": 0.32, "density_g_per_cm3": 6.11, "volume_Å3_per_atom": 19.25, "magnetic_order": "antiferromagnetic", "kind_of_order_is_decided_in_this_method": true, "net_moment_μB_per_formula_unit": 0.0, "formation_energy_with_spin_orbit_eV_per_atom": -0.477, "band_gap_with_spin_orbit_eV": 0.0, "states_at_fermi_level_with_spin_orbit_per_eV_per_atom": 0.15, "dimensions_of_bonding": 3, "is_polar": false, "nearest_neighbours_Å": {"Fe–Ga": 2.56, "Sc–Fe": 2.6, "Ga–Sn": 2.82}, "neighbours": {"Sc": "1 Fe at 2.60 Å, 4 Sn at 3.01 Å and 4 Ga at 3.04 Å", "Fe": "6 Ga at 2.56 Å and 3 Sc at 2.60 Å", "Ga": "2 Fe at 2.56 Å, 2 Ga at 2.69 Å, 2 Sn at 2.82 Å and 4 Sc at 3.04 Å", "Sn": "3 Ga at 2.82 Å and 6 Sc at 3.01 Å"}, "shortest_distances_of_other_pairs_Å": {"Sc–Sc": 3.84}, "lowest_mixture_of_other_formulas": [{"formula": "ScSn", "space_group": "I4_1/amd", "share_of_atoms": 0.37, "formation_energy_eV_per_atom": -0.695, "structure_is_by_analogy": true}, {"formula": "ScGa2", "space_group": "Imma", "share_of_atoms": 0.333, "formation_energy_eV_per_atom": -0.624, "structure_is_from": "the Materials Project"}, {"formula": "ScFe6Ga6", "space_group": "Immm", "share_of_atoms": 0.241, "formation_energy_eV_per_atom": -0.275, "structure_is_from": "the Materials Project"}, {"formula": "ScSn2", "space_group": "I4_1/amd", "share_of_atoms": 0.056, "formation_energy_eV_per_atom": -0.473, "structure_is_from": "the Materials Project"}], "energy_above_that_mixture_meV_per_atom": 82}, "structure": {"cell": {"a": 7.015, "c": 4.066}, "sites": [["Sc", "3f", 0.3706, 0, 0], ["Fe", "1a", 0, 0, 0], ["Ga", "3g", 0.7789, 0, 0.5], ["Sn", "2d", "1/3", "2/3", 0.5]], "relaxed_in": "r²SCAN", "before_relaxation": {"source": "a calculated one from the Alexandria database", "space_group": "P-62m", "cell": {"a": 7.029, "c": 4.088}, "sites": [["Sc", "3f", 0.3706, 0, 0], ["Fe", "1a", 0, 0, 0], ["Ga", "3g", 0.7789, 0, 0.5], ["Sn", "2d", "1/3", "2/3", 0.5]]}}, "notes_on_the_results": {"notes": ["The formation energy is relative to hcp Sc (ferromagnetic in r²SCAN, unlike the real metal; the moments lower that metal by about 40 meV per Sc atom), ferromagnetic bcc Fe, α-Ga and grey Sn.", "It has no gap, as the valence and conduction bands overlap, by at least 0.25 eV.", "With spin–orbit coupling it has no gap, as the valence and conduction bands overlap by at least 0.24 eV. Without it there is none, as they overlap by at least 0.25 eV. The two overlaps come from different k-points, so a change in them needn't all be the coupling's."]}, "run_times": {"relaxation_and_ground_state": ["The learned potential PET-OMat, first guess at the structure, which DFT may not use (9 atoms): 7 s on 4 vCPUs (Intel Xeon).", "r²SCAN single point, 7 runs (9 atoms): from 14 s (360 k-points, light settings) to 30 s (360 k-points, spin-polarised, light settings) on 4 vCPUs (AMD EPYC), summing to 2.5 min.", "r²SCAN single point, 5 runs (18 atoms, spin-polarised): from 17 s (294 k-points) to 40 s (256 k-points) on 16 vCPUs (AMD EPYC), summing to 2.5 min.", "r²SCAN relaxation, 2 runs (9 atoms, 243 k-points, 5 steps): 21 to 26 s each on 4 vCPUs (AMD EPYC).", "r²SCAN relaxation, 4 runs (spin-polarised): from 20 s (9 atoms, 225 k-points, 7 steps) to 41 s (18 atoms, 5×5×5 k-mesh, 6 steps) on 16 vCPUs (AMD EPYC), summing to 1.9 min.", "r²SCAN single point with band energies, 4 runs (18 atoms, 294 k-points, spin-polarised): from 26 s (bands at 14 k-points) to 1.9 min (bands at 210 k-points) on 16 vCPUs (AMD EPYC), summing to 3.8 min.", "r²SCAN single point with density of states (18 atoms, 4×4×4 k-mesh, 8×8×8 k-mesh for the density of states, spin-polarised): 22 s on 16 vCPUs (AMD EPYC).", "r²SCAN+SOC single point with density of states (18 atoms, 4×4×4 k-mesh, 8×8×8 k-mesh for the density of states): 63 s on 16 vCPUs (AMD EPYC).", "r²SCAN+SOC single point with band energies (18 atoms, 4×4×4 k-mesh, bands at 11 k-points): 41 s on 16 vCPUs (AMD EPYC).", "Together these used 3.0 vCPU-hours."]}}